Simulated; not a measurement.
{"formula": "Ag2GaAlO4", "space_group": "P-3m1", "property": "core-level shift in X-ray photoemission", "of": {"line": "Ag 3d", "reference": "silver, in space group 225"}, "method": {"name": "r²SCAN without spin–orbit coupling, with a core electron taken out of one atom in a supercell of 72 atoms, and the valence electrons relaxed (ΔSCF). Our own script subtracts the reference crystal's result", "program": "VASP 6.6.1, with our DFT code and pydefect 0.10.1 for a charged supercell's images", "known_error": "In our tests on 16 lines of oxides with a gap, 11 shifts were 0.4 to 1.5 eV above the measured ones, by 1.1 on average, and the others, which were Ti's and those of the narrow-gap Bi₂O₂Se, were up to 0.8 below them."}, "notes": ["The hole leaves the supercell charged. The screening part includes a correction of +0.37 eV for its periodic images, with the electrons' permittivity of 5.1 to 5.6 that our DFT code gives in r²SCAN.", "Counted from the valence band's top, as the known error's measurements of such crystals are too, a shift tells as much of that top as of the atom's charge. Counted from the Fermi level, as most spectra are, the line would lie higher by up to that top's real distance from the conduction band. The top is r²SCAN's, whose error differs between kinds of state, so a small shift between two crystals with unlike tops may be the functional's.", "A positive shift is a higher binding energy than the reference's. The initial-state part is from the level's depth in the ground state, and the screening part is positive where the hole is screened less well than in the reference. Satellites, vibrations and surfaces are left out.", "The level's depth is from the crystal's own cell, and the screening part from two runs of the supercell with the same settings, with the hole and without. There the hole's atom is a species of its own, and the others may have softer PAW files.", "The reference was calculated at its measured structure.", "The remaining notes are on the crystal's structure and ground state.", "r²SCAN puts Cu's and Ag's filled d levels too high, so such a compound's gap is typically 0.8 to 1.5 eV too narrow, and can close."], "structure": {"cell": {"a": 2.931, "c": 12.349}, "sites": [["Ag", "2d", "1/3", "2/3", 0.253], ["Ga", "1a", 0, 0, 0], ["Al", "1b", 0, 0, 0.5], ["O", "2d", "1/3", "2/3", 0.0827], ["O", "2d", "1/3", "2/3", 0.4238]], "relaxed_in": "r²SCAN", "starting_structure": "a calculated one from the Open Quantum Materials Database"}, "values": {"binding_energy_from_the_valence_band_top_eV": 367.57, "binding_energy_shift_eV": -0.73, "initial_state_part_eV": -1.49, "screening_part_eV": 0.76, "counted_from": "the valence band's top", "reference_counted_from": "the Fermi level"}, "ground_state": {"method": "r²SCAN", "program": "our DFT code", "energy_above_hull_meV_per_atom": 8, "magnetic_order": "none"}, "run_times": {"this_property": ["Our DFT code, r²SCAN DFPT permittivity and Born charges with their ground state (8 atoms, 225 k-points, 225-point k-mesh for the density and further k-points of its own for the field's response): 5 s on 16 vCPUs (AMD EPYC).", "pydefect, image-charge correction: 2 s on 4 vCPUs (Intel Xeon).", "Its runs, timed or not, include those on its reference."]}}